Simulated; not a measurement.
{"material": "amorphous Sc₀.₇Ba₀.₃O₀.₈₂N₀.₃₅ on AlGaAs₂", "family": "amorphous insulators on silicon, germanium and other cubic channels", "design": {"channel": "AlGaAs2", "host": "Sc", "guest": "Ba", "share": 0.3, "nitrogen": 0.3}, "what": "one periodic stack of amorphous Sc₀.₇Ba₀.₃O₀.₈₂N₀.₃₅ and AlGaAs₂(001), with two interfaces", "formula": "Al24Ba18Ga24Sc42As40N24O57", "method": "A stack is periodic, with two abrupt interfaces on AlGaAs₂(001), and has no native oxide, interlayer, hydrogen or fixed charge. Both of the channel's faces end in Al and Ga. The insulator has just enough extra anions to take the electrons of the faces' cut bonds. The channel is an unstrained, ordered cell of eight atoms, and not a random alloy. The insulator was melted and quenched between the faces by the learned potential PET-MAD, with every mass set to 25 u, under restraints that keep the channel whole, its back bonds free of anions, the anions apart and the film unpolarised. Then r²SCAN relaxed it for up to about eight steps at one k-point, with the channel's inner planes held, and lined up the two sides by the potentials at their atoms. The insulator's edges are medians over 6 cells of the glass alone, which PET-MAD quenched and r²SCAN relaxed. They are from PBE0 with 1/ε∞ of exact exchange, in one snapshot of PET-MAD's zero-point and 300 K vibrations. The channel's edges are HSE06's at r²SCAN's lattice, with the valence edge raised as spin–orbit coupling raises r²SCAN's. The code is our DFT code, but for the channel's lattice and spin–orbit shift and the glass's ε∞, which are VASP's.", "check_against_measurements": {"summary": "This method failed its check, against internal photoemission from one group on 12 channels and photoemission from seven groups on silicon. Between channels, a change in the insulator's conduction edge over the channel's valence edge was 0.68 eV off (root mean square), where 0.5 was allowed and predicting no change gives 0.70. A change of insulator was 0.69 eV off for electrons, against 0.64, and 0.87 for holes, against 0.92. Without silica, both were about twice as far off as predicting no change. Against internal photoemission, the conduction edges of insulators other than silica lay 0.5 eV too low on silicon, on average, and 0.5 eV too high on germanium. Barriers for holes were 0.7 eV too high on average, and Al₂O₃'s and HfO₂'s on silicon 0.9 to 2.3 eV too high. Nine of the alloy channels weren't compared, SiGe among them. The channel's gap, which the barrier for electrons subtracts, is unchecked, as are the density, the permittivity and the bonds.", "properties": {}}, "caveats": ["The potential feels no long-range field, and it sets where the ions near the interface end up, and so the interface's dipole. Melting eight pairs again in r²SCAN moved their mean barriers by up to 0.7 eV, and the standard errors leave that out.", "A stack has a gap if r²SCAN gives it over 0.3 eV at its one k-point. The others are averaged in, and the mean is unsound if they are the majority.", "By our own rule, a cell is partly crystallised if its cations' strongest Bragg peak is over half a perfect crystal's. Glassy ones have 0.15 to 0.4 of it, and some lie between.", "The hybrid's gaps of these glasses can miss those of real films by about 2 eV either way. Silica's is 9.9 eV against a measured 8.9 (Afanas'ev and Stesmans, 2000)."], "this_stack": {"electron_barrier_ev": 0.645, "hole_barrier_ev": 1.092, "r2scan_gap_at_one_k_point_ev": 1.453}, "mean_of_all_stacks": {"electron_barrier_ev": 0.566, "hole_barrier_ev": 1.17, "percent_with_a_gap": 100.0}, "partly_crystallised": false, "strongest_bragg_peak_of_the_cations": 0.132, "mean_atom_of_the_channel_faces": {"bonds_to_insulator_anions": 2.0, "bonds_to_insulator_cations": 0.375, "bonds_along_the_face": 0.0, "share_with_under_four_bonds": 0.062}, "largest_force_left_ev_angstrom": 0.248, "quench_ps": 13.8, "structure_from_learned_potential": {"lattice_angstrom": [[11.347, 0.0, 0.0], [0.0, 11.347, 0.0], [0.0, 0.0, 34.428]], "sites_fractional": [["Al", 0.9465, 0.9779, 0.4229], ["Ga", 0.2677, 0.2482, 0.41], ["Al", 0.0039, 0.4668, 0.4367], ["Ga", 0.2696, 0.7878, 0.4105], ["Al", 0.4666, 0.0062, 0.4219], ["Ga", 0.7656, 0.273, 0.4069], ["Al", 0.4561, 0.4536, 0.4171], ["Ga", 0.7697, 0.7584, 0.4033], ["As", 0.1224, 0.3801, 0.3759], ["As", 0.3823, 0.1205, 0.3686], ["As", 0.1161, 0.893, 0.3732], ["As", 0.3748, 0.6247, 0.377], ["As", 0.6168, 0.383, 0.3693], ["As", 0.8737, 0.1191, 0.3723], ["As", 0.6174, 0.8867, 0.3767], ["As", 0.892, 0.6164, 0.369], ["Al", 0.0037, 0.2537, 0.3317], ["Ga", 0.2508, 0.0031, 0.3288], ["Al", 0.0029, 0.7531, 0.329], ["Ga", 0.2472, 0.4995, 0.332], ["Al", 0.5032, 0.2505, 0.3286], ["Ga", 0.7445, 0.9977, 0.3304], ["Al", 0.5022, 0.7513, 0.3327], ["Ga", 0.7513, 0.5022, 0.329], ["As", 0.1246, 0.125, 0.2884], ["As", 0.3754, 0.375, 0.2884], ["As", 0.1246, 0.625, 0.2884], ["As", 0.3754, 0.875, 0.2884], ["As", 0.6246, 0.125, 0.2884], ["As", 0.8754, 0.375, 0.2884], ["As", 0.6246, 0.625, 0.2884], ["As", 0.8754, 0.875, 0.2884], ["Al", 0.0, 0.0, 0.2472], ["Ga", 0.25, 0.25, 0.2472], ["Al", 0.0, 0.5, 0.2472], ["Ga", 0.25, 0.75, 0.2472], ["Al", 0.5, 0.0, 0.2472], ["Ga", 0.75, 0.25, 0.2472], ["Al", 0.5, 0.5, 0.2472], ["Ga", 0.75, 0.75, 0.2472], ["As", 0.1246, 0.375, 0.206], ["As", 0.3754, 0.125, 0.206], ["As", 0.1246, 0.875, 0.206], ["As", 0.3754, 0.625, 0.206], ["As", 0.6246, 0.375, 0.206], ["As", 0.8754, 0.125, 0.206], ["As", 0.6246, 0.875, 0.206], ["As", 0.8754, 0.625, 0.206], ["Al", 0.0, 0.25, 0.1648], ["Ga", 0.25, 0.0, 0.1648], ["Al", 0.0, 0.75, 0.1648], ["Ga", 0.25, 0.5, 0.1648], ["Al", 0.5, 0.25, 0.1648], ["Ga", 0.75, 0.0, 0.1648], ["Al", 0.5, 0.75, 0.1648], ["Ga", 0.75, 0.5, 0.1648], ["As", 0.1246, 0.125, 0.1236], ["As", 0.3754, 0.375, 0.1236], ["As", 0.1246, 0.625, 0.1236], ["As", 0.3754, 0.875, 0.1236], ["As", 0.6246, 0.125, 0.1236], ["As", 0.8754, 0.375, 0.1236], ["As", 0.6246, 0.625, 0.1236], ["As", 0.8754, 0.875, 0.1236], ["Al", 0.0039, 0.9977, 0.0814], ["Ga", 0.2489, 0.2489, 0.083], ["Al", 0.9995, 0.5036, 0.0835], ["Ga", 0.2516, 0.7543, 0.0792], ["Al", 0.5045, 0.9949, 0.0811], ["Ga", 0.7534, 0.2455, 0.0845], ["Al", 0.4919, 0.5097, 0.0824], ["Ga", 0.7441, 0.7569, 0.08], ["As", 0.1193, 0.3768, 0.0421], ["As", 0.3774, 0.1209, 0.0418], ["As", 0.1393, 0.8928, 0.0378], ["As", 0.3789, 0.6274, 0.0354], ["As", 0.624, 0.3801, 0.0459], ["As", 0.8756, 0.1245, 0.0423], ["As", 0.6249, 0.8783, 0.0325], ["As", 0.8816, 0.6357, 0.0389], ["Al", 0.9794, 0.2662, 0.9999], ["Ga", 0.3115, 0.9899, 0.9849], ["Al", 0.0322, 0.7498, 0.9999], ["Ga", 0.2188, 0.5213, 0.0002], ["Al", 0.5228, 0.237, 0.0066], ["Ga", 0.7394, 0.0349, 0.994], ["Al", 0.4813, 0.7676, 0.9878], ["Ga", 0.7916, 0.4604, 0.0151], ["O", 0.5097, 0.744, 0.8554], ["O", 0.2562, 0.6923, 0.7911], ["Ba", 0.4426, 0.1482, 0.5628], ["O", 0.9053, 0.6912, 0.7384], ["Sc", 0.241, 0.7699, 0.7358], ["O", 0.173, 0.9235, 0.7534], ["O", 0.8576, 0.3496, 0.5567], ["O", 0.2905, 0.5159, 0.7053], ["Ba", 0.0816, 0.7922, 0.6222], ["O", 0.6573, 0.0268, 0.5602], ["N", 0.4145, 0.8171, 0.7202], ["Sc", 0.5033, 0.218, 0.7633], ["Sc", 0.6778, 0.1231, 0.683], ["Sc", 0.81, 0.6989, 0.4869], ["O", 0.4905, 0.6372, 0.6682], ["Ba", 0.4319, 0.3672, 0.6616], ["Sc", 0.2913, 0.3496, 0.8454], ["N", 0.7565, 0.5579, 0.8146], ["Ba", 0.7578, 0.0508, 0.8618], ["O", 0.6963, 0.8122, 0.5125], ["O", 0.9942, 0.53, 0.8092], ["O", 0.3774, 0.8869, 0.4359], ["O", 0.3915, 0.2149, 0.8784], ["Sc", 0.16, 0.587, 0.8221], ["O", 0.4187, 0.9029, 0.5427], ["N", 0.7767, 0.5298, 0.5079], ["Sc", 0.9962, 0.0144, 0.9504], ["Sc", 0.0209, 0.227, 0.4465], ["Sc", 0.7398, 0.4291, 0.8709], ["O", 0.6939, 0.5432, 0.7288], ["Sc", 0.0291, 0.2229, 0.9032], ["N", 0.3075, 0.1054, 0.9452], ["Sc", 0.523, 0.2783, 0.4727], ["Sc", 0.3417, 0.7531, 0.5642], ["O", 0.9555, 0.0701, 0.4638], ["O", 0.686, 0.2575, 0.4549], ["O", 0.9863, 0.8304, 0.9592], ["Sc", 0.4418, 0.5882, 0.8325], ["O", 0.217, 0.3273, 0.6379], ["Ba", 0.8147, 0.1624, 0.5959], ["Sc", 0.6946, 0.4185, 0.5471], ["O", 0.6709, 0.7911, 0.698], ["O", 0.7102, 0.6531, 0.4419], ["O", 0.5001, 0.089, 0.4632], ["O", 0.2549, 0.4326, 0.9565], ["O", 0.4404, 0.2921, 0.9684], ["O", 0.5998, 0.8005, 0.6135], ["N", 0.5496, 0.3237, 0.5303], ["Sc", 0.5351, 0.6198, 0.6087], ["Sc", 0.5362, 0.6684, 0.7304], ["O", 0.6294, 0.2674, 0.7239], ["O", 0.1756, 0.765, 0.4561], ["O", 0.07, 0.6994, 0.8578], ["N", 0.3693, 0.527, 0.6033], ["O", 0.3354, 0.7834, 0.6226], ["Sc", 0.8706, 0.5374, 0.7675], ["O", 0.1773, 0.7825, 0.5449], ["Sc", 0.2493, 0.083, 0.8909], ["O", 0.5524, 0.7137, 0.9458], ["N", 0.4794, 0.5482, 0.7738], ["O", 0.8995, 0.0938, 0.7934], ["N", 0.9865, 0.6035, 0.4681], ["Ba", 0.1792, 0.749, 0.9193], ["Sc", 0.7669, 0.2358, 0.9393], ["N", 0.8632, 0.3551, 0.7474], ["O", 0.603, 0.8006, 0.7747], ["O", 0.1807, 0.1527, 0.4437], ["N", 0.8805, 0.8389, 0.4389], ["Sc", 0.0212, 0.7251, 0.4282], ["Sc", 0.5763, 0.9307, 0.7325], ["N", 0.6301, 0.2793, 0.9049], ["Sc", 0.4618, 0.8602, 0.9069], ["O", 0.4134, 0.311, 0.8048], ["Sc", 0.7231, 0.8751, 0.6488], ["Sc", 0.7744, 0.1974, 0.7663], ["Sc", 0.8037, 0.6595, 0.6942], ["Sc", 0.9002, 0.6384, 0.8506], ["O", 0.7204, 0.047, 0.7355], ["O", 0.1594, 0.2523, 0.8654], ["Sc", 0.4185, 0.4675, 0.5458], ["Sc", 0.671, 0.7298, 0.8227], ["O", 0.466, 0.0493, 0.7616], ["Sc", 0.7552, 0.3874, 0.6994], ["N", 0.3658, 0.3419, 0.4412], ["N", 0.8761, 0.3708, 0.4319], ["N", 0.3726, 0.8557, 0.9628], ["N", 0.293, 0.3351, 0.5465], ["Ba", 0.9114, 0.9242, 0.7353], ["O", 0.8114, 0.0234, 0.6567], ["O", 0.5027, 0.6772, 0.5527], ["O", 0.8571, 0.7569, 0.6462], ["N", 0.5587, 0.4661, 0.853], ["O", 0.7279, 0.2688, 0.6531], ["N", 0.8134, 0.8024, 0.8495], ["O", 0.8551, 0.351, 0.9819], ["Ba", 0.2288, 0.9711, 0.4894], ["N", 0.8198, 0.0535, 0.9451], ["O", 0.2064, 0.419, 0.7961], ["O", 0.8646, 0.5046, 0.6725], ["Ba", 0.4699, 0.4864, 0.9309], ["Sc", 0.1483, 0.6437, 0.5082], ["O", 0.2938, 0.5258, 0.8609], ["Ba", 0.8849, 0.5558, 0.6025], ["O", 0.6579, 0.5062, 0.5963], ["Ba", 0.7257, 0.0373, 0.4865], ["O", 0.0605, 0.5318, 0.5496], ["O", 0.5499, 0.4743, 0.4571], ["Sc", 0.5393, 0.2866, 0.8505], ["N", 0.0668, 0.2028, 0.9616], ["Ba", 0.0852, 0.4257, 0.6875], ["Ba", 0.3051, 0.0577, 0.7096], ["O", 0.1765, 0.7448, 0.6837], ["Sc", 0.5911, 0.8625, 0.5568], ["O", 0.1308, 0.5677, 0.6304], ["Ba", 0.0371, 0.914, 0.8315], ["O", 0.122, 0.6385, 0.9823], ["Sc", 0.2488, 0.386, 0.4911], ["N", 0.0728, 0.3711, 0.4766], ["N", 0.6564, 0.2578, 0.8065], ["O", 0.3098, 0.9198, 0.877], ["Sc", 0.7282, 0.4717, 0.4541], ["O", 0.8187, 0.5613, 0.8963], ["Sc", 0.9504, 0.447, 0.515], ["Sc", 0.2078, 0.4356, 0.5924], ["N", 0.3047, 0.5614, 0.5068], ["Sc", 0.6315, 0.453, 0.7875], ["Sc", 0.4691, 0.8283, 0.6613], ["Sc", 0.3391, 0.4372, 0.7566], ["Ba", 0.7726, 0.7655, 0.9312], ["O", 0.3698, 0.2792, 0.7284], ["Sc", 0.2513, 0.2603, 0.9717], ["Ba", 0.4975, 0.6961, 0.476], ["N", 0.5464, 0.9984, 0.6728], ["O", 0.6262, 0.1545, 0.9799], ["Sc", 0.2902, 0.6239, 0.6557], ["N", 0.059, 0.0416, 0.8957], ["Sc", 0.4957, 0.1596, 0.9263], ["Ba", 0.389, 0.887, 0.8069], ["O", 0.5562, 0.0009, 0.9025], ["O", 0.8692, 0.2844, 0.8882], ["Ba", 0.0147, 0.295, 0.8055]]}, "structure_after_r2scan": {"lattice_angstrom": [[11.347, 0.0, 0.0], [0.0, 11.347, 0.0], [0.0, 0.0, 34.428]], "sites_fractional": [["Al", 0.9435, 0.9779, 0.4237], ["Ga", 0.2591, 0.2458, 0.4112], ["Al", 0.9987, 0.4638, 0.4369], ["Ga", 0.266, 0.7825, 0.4098], ["Al", 0.4628, 0.0026, 0.421], ["Ga", 0.7633, 0.2676, 0.4062], ["Al", 0.451, 0.4472, 0.4167], ["Ga", 0.7662, 0.7563, 0.4033], ["As", 0.1193, 0.3794, 0.3762], ["As", 0.3772, 0.1216, 0.3691], ["As", 0.1149, 0.8907, 0.3727], ["As", 0.3733, 0.6211, 0.3768], ["As", 0.6146, 0.3808, 0.3691], ["As", 0.8721, 0.1158, 0.3718], ["As", 0.6155, 0.8847, 0.3763], ["As", 0.8882, 0.6177, 0.3674], ["Al", 0.0022, 0.2522, 0.3323], ["Ga", 0.2495, 0.002, 0.329], ["Al", 0.002, 0.7523, 0.3286], ["Ga", 0.2452, 0.4976, 0.3323], ["Al", 0.5007, 0.2485, 0.3288], ["Ga", 0.7434, 0.9959, 0.3302], ["Al", 0.4999, 0.7487, 0.3328], ["Ga", 0.7487, 0.5008, 0.329], ["As", 0.1246, 0.125, 0.2884], ["As", 0.3754, 0.375, 0.2884], ["As", 0.1246, 0.625, 0.2884], ["As", 0.3754, 0.875, 0.2884], ["As", 0.6246, 0.125, 0.2884], ["As", 0.8754, 0.375, 0.2884], ["As", 0.6246, 0.625, 0.2884], ["As", 0.8754, 0.875, 0.2884], ["Al", 0.0, 0.0, 0.2472], ["Ga", 0.25, 0.25, 0.2472], ["Al", 0.0, 0.5, 0.2472], ["Ga", 0.25, 0.75, 0.2472], ["Al", 0.5, 0.0, 0.2472], ["Ga", 0.75, 0.25, 0.2472], ["Al", 0.5, 0.5, 0.2472], ["Ga", 0.75, 0.75, 0.2472], ["As", 0.1246, 0.375, 0.206], ["As", 0.3754, 0.125, 0.206], ["As", 0.1246, 0.875, 0.206], ["As", 0.3754, 0.625, 0.206], ["As", 0.6246, 0.375, 0.206], ["As", 0.8754, 0.125, 0.206], ["As", 0.6246, 0.875, 0.206], ["As", 0.8754, 0.625, 0.206], ["Al", 0.0, 0.25, 0.1648], ["Ga", 0.25, 0.0, 0.1648], ["Al", 0.0, 0.75, 0.1648], ["Ga", 0.25, 0.5, 0.1648], ["Al", 0.5, 0.25, 0.1648], ["Ga", 0.75, 0.0, 0.1648], ["Al", 0.5, 0.75, 0.1648], ["Ga", 0.75, 0.5, 0.1648], ["As", 0.1246, 0.125, 0.1236], ["As", 0.3754, 0.375, 0.1236], ["As", 0.1246, 0.625, 0.1236], ["As", 0.3754, 0.875, 0.1236], ["As", 0.6246, 0.125, 0.1236], ["As", 0.8754, 0.375, 0.1236], ["As", 0.6246, 0.625, 0.1236], ["As", 0.8754, 0.875, 0.1236], ["Al", 0.0052, 0.9963, 0.0811], ["Ga", 0.2518, 0.2455, 0.0832], ["Al", 0.0009, 0.5013, 0.0831], ["Ga", 0.2528, 0.7524, 0.0793], ["Al", 0.5057, 0.9923, 0.081], ["Ga", 0.7554, 0.2438, 0.0844], ["Al", 0.4941, 0.507, 0.0823], ["Ga", 0.745, 0.7539, 0.08], ["As", 0.1197, 0.3698, 0.0426], ["As", 0.3734, 0.1128, 0.0422], ["As", 0.1389, 0.8885, 0.037], ["As", 0.3786, 0.6237, 0.036], ["As", 0.623, 0.3752, 0.045], ["As", 0.875, 0.1211, 0.0424], ["As", 0.6239, 0.872, 0.0328], ["As", 0.8822, 0.6323, 0.0386], ["Al", 0.9804, 0.2606, 0.9998], ["Ga", 0.3036, 0.9771, 0.9844], ["Al", 0.0343, 0.7421, 0.9986], ["Ga", 0.2213, 0.5123, 0.0009], ["Al", 0.5223, 0.2253, 0.0079], ["Ga", 0.7407, 0.0249, 0.9943], ["Al", 0.4806, 0.76, 0.9875], ["Ga", 0.7891, 0.4585, 0.0135], ["O", 0.5139, 0.7352, 0.856], ["O", 0.2123, 0.7076, 0.7848], ["Ba", 0.4433, 0.1418, 0.5646], ["O", 0.8916, 0.683, 0.7414], ["Sc", 0.2269, 0.769, 0.7281], ["O", 0.1543, 0.9275, 0.7332], ["O", 0.8547, 0.3491, 0.5567], ["O", 0.3012, 0.489, 0.7064], ["Ba", 0.0814, 0.7388, 0.614], ["O", 0.6541, 0.0139, 0.5605], ["N", 0.4075, 0.7997, 0.7178], ["Sc", 0.504, 0.1962, 0.7663], ["Sc", 0.6808, 0.1038, 0.6832], ["Sc", 0.8076, 0.6913, 0.4861], ["O", 0.4901, 0.6167, 0.6689], ["Ba", 0.4684, 0.3498, 0.6684], ["Sc", 0.29, 0.3465, 0.847], ["N", 0.7525, 0.544, 0.8149], ["Ba", 0.7578, 0.0437, 0.8631], ["O", 0.6899, 0.8033, 0.5106], ["O", 0.9911, 0.5164, 0.8091], ["O", 0.3758, 0.8809, 0.4342], ["O", 0.389, 0.2062, 0.8807], ["Sc", 0.1547, 0.582, 0.8187], ["O", 0.426, 0.8727, 0.5382], ["N", 0.7666, 0.523, 0.5056], ["Sc", 0.9995, 0.0024, 0.9494], ["Sc", 0.013, 0.227, 0.4504], ["Sc", 0.7391, 0.4102, 0.8726], ["O", 0.6857, 0.5205, 0.73], ["Sc", 0.0285, 0.2142, 0.9037], ["N", 0.3016, 0.0936, 0.9453], ["Sc", 0.517, 0.2742, 0.4732], ["Sc", 0.3417, 0.7281, 0.559], ["O", 0.9437, 0.069, 0.4648], ["O", 0.6776, 0.2532, 0.4527], ["O", 0.991, 0.8194, 0.9572], ["Sc", 0.4503, 0.574, 0.8371], ["O", 0.2547, 0.2617, 0.6453], ["Ba", 0.8062, 0.152, 0.5951], ["Sc", 0.6906, 0.417, 0.5473], ["O", 0.6595, 0.7703, 0.6966], ["O", 0.707, 0.6475, 0.4403], ["O", 0.4916, 0.0848, 0.4629], ["O", 0.2595, 0.4277, 0.9566], ["O", 0.4382, 0.2781, 0.9698], ["O", 0.6007, 0.7808, 0.6123], ["N", 0.5479, 0.3171, 0.5312], ["Sc", 0.5367, 0.5991, 0.6096], ["Sc", 0.5282, 0.6529, 0.7308], ["O", 0.6308, 0.2468, 0.7261], ["O", 0.1712, 0.76, 0.455], ["O", 0.0667, 0.683, 0.8585], ["N", 0.3845, 0.4792, 0.608], ["O", 0.3426, 0.7428, 0.6184], ["Sc", 0.8686, 0.5227, 0.7679], ["O", 0.1795, 0.7868, 0.5431], ["Sc", 0.2484, 0.0727, 0.8901], ["O", 0.5533, 0.7015, 0.9469], ["N", 0.4752, 0.5386, 0.7777], ["O", 0.8974, 0.0804, 0.7965], ["N", 0.9772, 0.6025, 0.4654], ["Ba", 0.1901, 0.7103, 0.9176], ["Sc", 0.7669, 0.2237, 0.9412], ["N", 0.8631, 0.3341, 0.7508], ["O", 0.595, 0.7827, 0.7735], ["O", 0.1698, 0.1501, 0.4437], ["N", 0.8756, 0.8386, 0.4384], ["Sc", 0.0149, 0.7252, 0.4266], ["Sc", 0.5749, 0.9136, 0.7318], ["N", 0.6296, 0.2655, 0.9067], ["Sc", 0.4597, 0.8518, 0.9058], ["O", 0.411, 0.2973, 0.807], ["Sc", 0.7204, 0.8568, 0.6484], ["Sc", 0.7725, 0.1763, 0.768], ["Sc", 0.7976, 0.6443, 0.6963], ["Sc", 0.8974, 0.6213, 0.8514], ["O", 0.7216, 0.0266, 0.7351], ["O", 0.1604, 0.2495, 0.8675], ["Sc", 0.414, 0.4546, 0.5479], ["Sc", 0.6726, 0.7184, 0.8216], ["O", 0.4653, 0.0289, 0.7615], ["Sc", 0.7592, 0.3681, 0.703], ["N", 0.3577, 0.341, 0.442], ["N", 0.8744, 0.3643, 0.4316], ["N", 0.3709, 0.8451, 0.9622], ["N", 0.2877, 0.3156, 0.5461], ["Ba", 0.9234, 0.9131, 0.7263], ["O", 0.8101, 0.0073, 0.6555], ["O", 0.4992, 0.6349, 0.5526], ["O", 0.8561, 0.7392, 0.6492], ["N", 0.5586, 0.4497, 0.8561], ["O", 0.7282, 0.2567, 0.6548], ["N", 0.8135, 0.7873, 0.8497], ["O", 0.8548, 0.3443, 0.9826], ["Ba", 0.2367, 0.9638, 0.4896], ["N", 0.8213, 0.0415, 0.9456], ["O", 0.2057, 0.4108, 0.7965], ["O", 0.8759, 0.488, 0.6818], ["Ba", 0.482, 0.4725, 0.9352], ["Sc", 0.1341, 0.6511, 0.5077], ["O", 0.2908, 0.5277, 0.8596], ["Ba", 0.8877, 0.5163, 0.61], ["O", 0.6672, 0.4921, 0.5998], ["Ba", 0.7175, 0.0294, 0.4852], ["O", 0.0135, 0.5841, 0.5485], ["O", 0.5435, 0.4684, 0.4566], ["Sc", 0.5358, 0.2712, 0.8525], ["N", 0.0661, 0.1946, 0.9619], ["Ba", 0.0967, 0.3995, 0.6935], ["Ba", 0.311, 0.0628, 0.7001], ["O", 0.1736, 0.7006, 0.6788], ["Sc", 0.5934, 0.8502, 0.5567], ["O", 0.1398, 0.5033, 0.6306], ["Ba", 0.0266, 0.8948, 0.8309], ["O", 0.1226, 0.6278, 0.9831], ["Sc", 0.241, 0.3873, 0.4931], ["N", 0.0665, 0.3762, 0.4793], ["N", 0.6538, 0.2398, 0.8086], ["O", 0.3126, 0.9104, 0.8758], ["Sc", 0.7219, 0.4646, 0.452], ["O", 0.8162, 0.5449, 0.8973], ["Sc", 0.9404, 0.4583, 0.5162], ["Sc", 0.235, 0.3742, 0.6023], ["N", 0.289, 0.5614, 0.5135], ["Sc", 0.6291, 0.4377, 0.7885], ["Sc", 0.4675, 0.8056, 0.6604], ["Sc", 0.3432, 0.4178, 0.7591], ["Ba", 0.7723, 0.7567, 0.9299], ["O", 0.3769, 0.2624, 0.7312], ["Sc", 0.2502, 0.2522, 0.9711], ["Ba", 0.4981, 0.6887, 0.4759], ["N", 0.55, 0.9793, 0.6712], ["O", 0.6259, 0.1431, 0.9811], ["Sc", 0.2985, 0.589, 0.6558], ["N", 0.0577, 0.0356, 0.8945], ["Sc", 0.4939, 0.1467, 0.9279], ["Ba", 0.3826, 0.8615, 0.8037], ["O", 0.5558, 0.9912, 0.9042], ["O", 0.8666, 0.2718, 0.8899], ["Ba", 0.0145, 0.2776, 0.8069]]}, "definitions": "The barrier for holes is the channel's valence edge less the insulator's, and that for electrons is the insulator's conduction edge less the channel's. By our own rule, the glass's valence edge passes over one filled level for every 20 anions, which in oxides usually puts it 0.2 to 0.7 eV under the highest, and with nitrogen can put it further. Its conduction edge passes over up to as many empty levels that are spread over fewer than ten atoms.", "run_times": ["r²SCAN and HSE06 on the channel's crystal in our DFT code (8 atoms): 41 s on 16 vCPUs (AMD EPYC).", "melt, quench and vibrations of the glass with PET-MAD, 6 runs (102 atoms): 1,919 to 2,031 s each on 4 vCPUs (AMD EPYC).", "r²SCAN relaxation of the glass in our DFT code, 6 runs (102 atoms): 151 to 1,035 s each on 16 vCPUs (AMD EPYC, Intel Xeon).", "levels of the glass in our DFT code, once with HSE06 and twice with dielectric-dependent PBE0, 6 runs (102 atoms): 295 to 600 s each on 16 vCPUs (AMD EPYC, Intel Xeon).", "melt and quench of the insulator on the channel with PET-MAD, 10 runs (229 atoms): 680 to 1,162 s each on 16 vCPUs (AMD EPYC, Intel Xeon).", "r²SCAN relaxation of the stack in our DFT code, 10 runs (229 atoms): 217 to 605 s each on 16 vCPUs (AMD EPYC, Intel Xeon)."]}